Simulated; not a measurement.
{"formula": "MnCo2Al3", "space_group": "P4/mmm", "property": "Bader charges", "method": {"name": "r²SCAN, with Bader's analysis of the density", "program": "our DFT code", "known_error": "In our tests on over 100 crystals, our DFT code's and VASP's mean charges of an element differed by 0.01 e in the median, and by about 0.3 e at most, in perchlorates, where our DFT code's match a calculation with all the electrons."}, "notes": ["Sites are numbered by element in the order of the structure's list, and are given only where an element's atoms differ by 0.05 e or more.", "A Bader charge is not an oxidation state: in a salt it's usually smaller, and in an alloy it also counts how the atoms share the space.", "Our own script averages the atoms' charges, and gives any maximum of the density on a bond between two like atoms of a non-metal or metalloid to those atoms.", "Electrons between the atoms, as in an electride, count as an atom's unless the density has a maximum there.", "The remaining notes are on the crystal's structure and ground state.", "r²SCAN puts the magnetic metals Cr, Fe and Co too low in energy beside many of their compounds, so one that has been made can seem unstable, most of all where that element is among its competing phases.", "r²SCAN can give a metal moments that are too large, or that the real one lacks, and can choose the wrong order."], "structure": {"cell": {"a": 2.865, "c": 8.795}, "sites": [["Mn", "1a", 0, 0, 0], ["Co", "2g", 0, 0, 0.3399], ["Al", "1d", 0.5, 0.5, 0.5], ["Al", "2h", 0.5, 0.5, 0.1857]], "relaxed_in": "r²SCAN", "starting_structure": "a calculated one from the Alexandria database"}, "values": {"mean_charges_e": {"Mn": -0.75, "Co": -2.15, "Al": 1.69}, "charges_of_unlike_sites_e": {"Al1": 2.01, "Al2": 1.52}, "mean_basin_volumes_Å3": {"Mn": 16.0, "Co": 18.4, "Al": 6.5}}, "ground_state": {"method": "r²SCAN", "program": "our DFT code", "energy_above_hull_meV_per_atom": 15, "magnetic_order": "antiferromagnetic"}, "run_times": {"this_property": ["Our DFT code, r²SCAN single point with Bader charges (12 atoms, 648 k-points, spin-polarised): 30 s on 16 vCPUs (AMD EPYC)."]}}